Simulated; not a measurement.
{"material": "amorphous B₅₈Si₂₇Al₁₅ oxide", "family": "silicate glasses and oxynitrides", "design": {"base": "B", "second": "Si", "second_percent": 27, "third": "Al", "third_percent": 15, "fourth": null, "fourth_percent": 0, "nitrogen": 0}, "nominal_atomic_percent": {"Al": 5.69, "B": 22.01, "O": 62.05, "Si": 10.25}, "method": "The learned potential PET-MAD-S 1.6 cooled 6 melts of about 101 atoms (starting temperature 3800 to 4400 K) at 100 to 120 K/ps, with its pressure corrected to DFT's, to 45% of their starting temperature, and then to 300 K in a few ps. r²SCAN+rVV10 then relaxed each glass's atoms and volume at 0 K. Springs kept the hot anions from pairing. So fast a quench leaves more disorder than a real glass has, and the composition may really crystallise or unmix. VASP then calculated the cells in r²SCAN+rVV10 at one k-point, without spin. A cell counts as relaxed if no force is over 0.15 eV/Å. A learned potential proposes how the ions follow a strain or a field, and directions in which it slides are pinned. That can leave one cell's modulus a fifth too high. The moduli are Voigt's averages, an upper bound. Neighbours are counted within 1.32 times the cation's usual distance to its three nearest anions, and their means are over the cations. The mean bond length averages each kind of bond's median. The formation energy is from the elements' crystals and molecules, whose runs had their own cutoff and k-meshes, with no correction. The electrons' responses are plain r²SCAN's. The spectrum is of independent electrons on a finer mesh, with the empty bands raised by HSE06's shift. Tauc's line is fitted where α is 30,000 to 200,000 per cm, and no gap is given where it ends well below the cells' lowest transitions. The index is at 633 nm, from ε∞ in a finite field, with that spectrum's dispersion.", "check_against_measurements": {"summary": "Against measurements on dense films and bulk glasses of oxides and oxynitrides, this method's mean error, and its root-mean-square error in a change, were: density 1% low and 5% (45 cases); Young's modulus 18% low and 21% (29 cases); index 1% high and 3% (34 cases); dielectric constant κ 3% low and 37% (76 cases); Tauc gap 13% low and 23% (31 cases, and 1 with no value). Over amorphous materials of all sorts, they were 1% high and 2% for 50 bond lengths, and 1% high and 13% for 53 coordination numbers. No formation energy or thermal conductivity was compared.", "properties": {"density": {"bar": "met", "least_change_taken_as_resolved": "12%"}, "Young's modulus": {"bar": "missed, with an error in a change of 21% (23% among films), against a bar of 11% and 64% for predicting no change", "least_change_taken_as_resolved": "26%"}, "refractive index": {"bar": "missed, with an error in a change of 4.1% among films, against a bar of 3.5% and 19% for predicting no change", "least_change_taken_as_resolved": "7%"}, "dielectric constant κ": {"bar": "missed, with an error in a change of 37% (45% among films), against a bar of 15% and 90% for predicting no change", "least_change_taken_as_resolved": "57%"}, "Tauc gap": {"bar": "missed, with an error in a change of 23%, against a bar of 9% and 39% for predicting no change", "least_change_taken_as_resolved": "26%"}, "mean bond length": {"bar": "missed, with an error in a change of 2.7% among films, against a bar of 2% and 22% for predicting no change", "least_change_taken_as_resolved": "4%"}, "mean coordination number": {"bar": "missed, with an error in a change of 13% (15% among films), against a bar of 10% and 69% for predicting no change", "least_change_taken_as_resolved": "17%"}}}, "density_g_per_cm3": {"mean": 2.123, "standard_error": 0.022, "cells": 6}, "youngs_modulus_gpa": {"mean": 39.973, "standard_error": 2.653, "cells": 6}, "refractive_index": {"mean": 1.494, "standard_error": 0.005, "cells": 4}, "static_dielectric_constant": {"mean": 4.072, "standard_error": 0.013, "cells": 4}, "tauc_gap_ev": {"mean": 7.456, "standard_error": 0.085, "cells": 4}, "mean_coordination": {"mean": 3.435, "standard_error": 0.015, "cells": 6}, "mean_bond_length_angstrom": {"mean": 1.514, "standard_error": 0.003, "cells": 6}, "formation_energy_ev_per_atom": {"mean": -2.727, "standard_error": 0.007, "cells": 6}, "reuss_lower_bound_on_youngs_modulus_gpa": 30.059, "neighbours": {"Al": {"O": {"number": 4.114, "median_distance_angstrom": 1.739}}, "B": {"O": {"number": 2.992, "median_distance_angstrom": 1.369}}, "O": {"Al": {"number": 0.383, "median_distance_angstrom": 1.739}, "B": {"number": 1.059, "median_distance_angstrom": 1.369}, "Si": {"number": 0.66, "median_distance_angstrom": 1.619}}, "Si": {"O": {"number": 4.0, "median_distance_angstrom": 1.619}}}, "spectrum": {"note": "Near and below the gap it includes the defect states that so fast a quench leaves.", "photon_energy_ev": [6.5, 7.0, 7.5, 8.0, 8.5, 9.0, 9.5, 10.0, 10.5], "epsilon_2": [0.001, 0.009, 0.034, 0.124, 0.288, 0.677, 1.218, 1.566, 1.812]}, "notes_on_the_results": {"remarks": ["HSE06's highest filled and lowest empty levels at Γ, which may be a defect's, lie 6.59, 6.76, 6.40, 6.60 eV apart in the cells. It puts the six levels on each side of the gap 1.14 eV further apart, on average, than r²SCAN does.", "Tauc's line is fitted to the cells' mean r²SCAN spectrum of independent electrons, raised by that much, where α is 30,000 to 200,000 cm⁻¹. α first reaches 10,000 cm⁻¹ at 7.65 eV and 100,000 cm⁻¹ at 8.75 eV.", "The cells' own indices are 1.489, 1.489, 1.509, 1.488, and those cells' mean density is 2.123 g/cm³."]}, "run_times": ["melt and quench on the learned potential PET-MAD-S 1.6 (with VASP's single points, to correct its pressure), 6 runs (100 to 103 atoms): 6,449 to 7,843 s each on 4 vCPUs (AMD EPYC).", "r²SCAN+rVV10 relaxation in VASP, 6 runs (100 to 103 atoms): 244 to 1,095 s each on 16 vCPUs (AMD EPYC, Intel Xeon).", "r²SCAN response to a field in VASP, 4 runs (100 to 103 atoms): 1,225 to 1,592 s each on 16 vCPUs (AMD EPYC).", "r²SCAN response to a field in VASP (again, by damped steps, as the Born charges had missed their sum rule), 3 runs (100 to 103 atoms): 793 to 2,776 s each on 16 vCPUs (AMD EPYC, Intel Xeon).", "r²SCAN+rVV10 force constants in VASP, 4 runs (100 to 103 atoms): 430 to 1,077 s each on 16 vCPUs (AMD EPYC, Intel Xeon).", "r²SCAN+rVV10 elastic constants in VASP, 6 runs (100 to 103 atoms): 803 to 1,538 s each on 16 vCPUs (AMD EPYC, Intel Xeon).", "HSE06 levels in VASP, 4 runs (100 to 103 atoms): 80 to 134 s each on 16 vCPUs (AMD EPYC, Intel Xeon).", "r²SCAN optical spectrum in VASP, 4 runs (100 to 103 atoms): 323 to 705 s each on 16 vCPUs (AMD EPYC, Intel Xeon)."]}